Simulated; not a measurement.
{"formula": "HgZn3Se4", "space_group": "Pmn2_1", "property": "point defect", "of": {"defect": "Se vacancy", "site": ["Se", "2a", 0, 0.161, 0.3953]}, "method": {"name": "HSE06 supercell at one k-point, with the atoms held where r²SCAN+rVV10 left them after a search in PBEsol, and corrected for its size", "program": "VASP 6.6.1, with our DFT code for the band gap and the permittivities, and pydefect 0.10.1 for the correction", "known_error": "Seven anion vacancies' levels were 0.5 eV from measured ones on average."}, "notes": ["Only the nearest neighbours are listed, so longer bonds may be left out.", "The remaining notes are on the crystal's structure and ground state.", "Without spin–orbit coupling, a narrow gap in r²SCAN+rVV10 of a compound of Sb, Te, Hg or Tl can be too wide as well as too narrow."], "caution": "Some of these results are doubtful; see the notes after them.", "values": {"host_band_gap_eV": 1.69, "stable_charges": [2, 0], "further_charges_may_be_stable": true, "transition_levels": [{"charges": "+2/0", "above_valence_band_eV": 0.75, "below_conduction_band_eV": 0.94}]}, "structure": {"cell": {"a": 8.127, "b": 7.031, "c": 6.69}, "sites": [["Hg", "2a", 0, 0.1651, 0], ["Zn", "2a", 0, 0.8261, 0.4948], ["Zn", "4b", 0.2495, 0.3357, 0.4927], ["Se", "2a", 0, 0.161, 0.3953], ["Se", "2a", 0, 0.8109, 0.86], ["Se", "4b", 0.2364, 0.6579, 0.3583]], "relaxed_in": "r²SCAN+rVV10", "starting_structure": "a calculated one from the Alexandria database"}, "ground_state": {"method": "r²SCAN+rVV10", "program": "our DFT code", "energy_above_hull_meV_per_atom": 15, "magnetic_order": "none"}, "notes_on_the_results": {"notes": ["Charges from +2 to 0 were calculated, in a supercell of 48 atoms whose images lie 9.7 Å apart. There, at one mean-value k-point, away from Γ, VASP relaxed ten defect structures with PBEsol, and then, with r²SCAN+rVV10, the best at each charge that the defect held. A relaxation stops, often at its first step in the second functional, once it is predicted to gain under 4 meV more in the first or 8 meV in the second, and that gain is counted. One that runs out of steps may have up to 50 meV left. The size correction (after Kumagai and Oba) uses a static permittivity of 10.9 to 11.7 by axis. Of three sites it is on the one that is lowest at a charge of +2, by 0.03 and 0.06 eV in PBEsol. Its other charges were started only there, and on another site its levels may differ.", "VASP then ran HSE06 on three of the defect's structures and on the perfect cell, with the atoms held. Those are the states that were stable in r²SCAN or might become so, and the hybrid hasn't tested any other charge. The valence-band top is the perfect cell's highest level, moved by r²SCAN's step from its k-point to the true top, and the gap of 1.7 eV is HSE06's by our DFT code. These values leave out spin–orbit coupling, which narrows the ground state's gap by 0.10 eV.", "As the Fermi level rises through the gap, the defect's charge goes from +2 to 0. (+2/0) lies 0.75 eV above the valence-band top and 0.94 eV below the conduction-band bottom. It takes more than one electron at once, and there the charge +1 lies at most 0.75 eV higher (which is what a free hole adds to the charge of 0), so the size of any negative U isn't known. No negative state was found to be stable in the gap.", "Counting from the valence-band top, the study from r²SCAN+rVV10's energies, in the same gap, has (+2/0) at 0.50 eV.", "At a charge of +2, its 3 nearest Zn (at first 2.45 Å away) move about 0.65 Å outwards, and its nearest Hg (at first 2.64 Å away) moves about 0.6 Å outwards. At a charge of 0, one Hg atom nearby moves 1.8 Å towards the site, and then has 2 Zn at 2.83 to 2.97 Å and 2 Se at 3.29 Å.", "No run was made at a negative charge, since the search stops where PBEsol shows no level of the defect's own for more electrons, so such a state isn't ruled out."]}, "run_times": {"this_property": ["Our DFT code, r²SCAN single point, 2 runs (16 atoms): 26 s (36 k-points) and 62 s (96 k-points) on 4 vCPUs (Intel Xeon).", "Our DFT code, r²SCAN single point with band energies (16 atoms, 36 k-points, bands at 72 k-points): 19 s on 16 vCPUs (AMD EPYC).", "Our DFT code, r²SCAN single point with band energies, 2 runs (16 atoms): 12 s (36 k-points, bands at 5 k-points) and 51 s (54 k-points, bands at 4 k-points) on 4 vCPUs.", "Our DFT code, HSE06 single point (16 atoms, 54 k-points): 4.9 min on 16 vCPUs (AMD EPYC).", "Our DFT code, r²SCAN DFPT Γ-point phonons, permittivity and Born charges with their ground state (16 atoms, 72 k-points, 150-point k-mesh for the density and further k-points of its own for the field's response): 16 min on 4 vCPUs (Intel Xeon 6975P-C).", "pydefect, finite-size charge corrections, 13 runs: 2 to 3 s each on 4 vCPUs, summing to 30 s.", "Its runs, timed or not, include those on the perfect crystal, and the semilocal search for the defect's structures."]}}